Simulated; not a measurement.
{"formula": "K3Ce3ThSe8", "space_group": "R-3m", "property": "magnetic ordering temperature, exchange couplings and magnons", "method": {"name": "r²SCAN+rVV10 fit to collinear orders' energies, with a classical Monte Carlo", "program": "The DFT code and UppASD 6.0.2", "known_error": "Our tests had too few crystals with such spins to give its error."}, "notes": ["These values belong to the calculated collinear order, which may well not be the real one, and another order would have others.", "The Curie–Weiss temperature is much rougher than an ordering temperature, and can have the wrong sign where couplings compete.", "With the same couplings, quantum spins S would have mean-field and Curie–Weiss temperatures (S + 1)/S times as large as these classical ones.", "The remaining notes are on the crystal's structure and ground state.", "r²SCAN leaves the 4f electron of trivalent Ce at the Fermi level, which can make an insulator a metal. A partly filled 4f shell has several states in r²SCAN, and a calculation can end in one that is up to 0.1 eV per atom above the lowest.", "r²SCAN+rVV10 can choose the wrong magnetic order, or give one to a crystal that really has none."], "caution": "Some of these results are doubtful; see the notes after them.", "values": {"curie_temperature_K": null}, "structure": {"cell": {"a": 8.694, "c": 22.773}, "sites": [["K", "9d", 0.5, 0, 0.5], ["Ce", "9e", 0.5, 0, 0], ["Th", "3a", 0, 0, 0], ["Se", "6c", 0, 0, 0.2624], ["Se", "18h", 0.1631, 0.8369, 0.0695]], "relaxed_in": "r²SCAN+rVV10", "starting_structure": "a calculated one from the Alexandria database"}, "ground_state": {"method": "r²SCAN+rVV10", "program": "dft", "energy_above_hull_meV_per_atom": 24, "magnetic_order": "ferrimagnetic", "kind_of_order_is_decided_in_this_method": false}, "notes_on_the_results": {"notes": ["Those differ slightly, which adds to the error of any difference between the runs, and can by itself fail a check.", "The fit is too poor for any of the figures below to be given as a value. Such a misfit comes from couplings of more than two spins, from orbitals that are filled differently in different orders, or from longer couplings than could be fitted.", "The couplings are from the energies of collinear orders, with the relaxed crystal held. 11 runs were made, in cells of up to 30 atoms, of which 1 is left out, for moments that changed their sizes or directions. The k-meshes have 24 to 50 points.", "They are fitted to E = −Σ J e·e over pairs of unit vectors, so a positive J favours parallel spins. There are 5 couplings, out to 8.7 Å, which take in those of longer bonds. Of the couplings, 4 are too small to tell from none, and taken as none. The fit misses the energies by 0.14 meV per spin, where those energies span 0.65 meV per spin. The spins are Ce 1.0 μB, by the orders' net moments. Spin–orbit coupling is left out, and the functional describes the f moments of Ce badly, so what follows may be far from the truth.", "The chief couplings in meV, each with the first atom's number of such neighbours: Ce–Ce −0.27 (2 at 8.69 Å).", "All of one atom's couplings add up to: Ce −0.54 meV.", "Cooled in UppASD, the model ends in a spiral or canted state, 0.52 meV per spin below this order. In that state the Ce–Ce pairs at 8.69 Å that are parallel in this order have a mean cosine of −0.92.", "In a classical Monte Carlo (UppASD) the cooled state orders at 0.10 K, against 2.1 K in mean field. That state isn't the collinear order that was calculated. In one direction its order has next to no stiffness, since its layers or chains are hardly coupled or since couplings cancel, and a lone layer or chain of such spins never quite orders. So the Monte Carlo's figure is only an estimate: the temperature at which the order spreads across the finite sample that was simulated, or across one of its layers. Whether and where the real crystal orders would depend on its anisotropy and on quantum fluctuations, which are left out. The Curie–Weiss temperature is −2.1 K for these classical spins.", "The remaining notes are on the crystal's structure and ground state.", "The magnetic order is undecided, since the lowest states are too close to rank with confidence.", "Beside the open 4f shell of trivalent Ce, the gap in r²SCAN+rVV10 usually opens at the 4f levels, and one of this size was typically a third of HSE06's in our tests."]}, "run_times": {"this_property": ["r²SCAN+rVV10 single point, 10 runs (spin-polarised): from 84 s (15 atoms, 50 k-points) to 22 min (30 atoms, 25 k-points) on 16 vCPUs, summing to 66 min.", "r²SCAN+rVV10 single point (30 atoms, 24 k-points, spin-polarised): 65 s on 16 vCPUs (Intel Xeon).", "UppASD, classical Heisenberg Monte Carlo temperature scan with the model's ground state (3 spins and 3 couplings per cell, supercells of some thousands of spins): 3.8 min on 16 vCPUs (AMD EPYC).", "Together these used 19 vCPU-hours."]}}